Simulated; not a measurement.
{"formula": "TaCuGe", "space_group": "Pnma", "property": "optical response and colour of a metal", "method": {"name": "r²SCAN", "program": "dft", "known_error": "In our tests on 21 metals, its reflectance near 633 nm missed the measured one by 4 percentage points in the median, but by 19 to 28 in copper, TiN and AuAl₂, and in an earlier test by 38 in VN."}, "notes": ["The spectrum is that of independent particles, without local fields or spin–orbit coupling. The free electrons' damping isn't calculated, but taken as 0.1 eV. The transitions between bands are smeared by 0.1 eV, and their lifetimes, which would smooth peaks and dips, are left out.", "A reflectance is a flat surface's at normal incidence, and the colour is that of its mirror reflection in daylight. They and ε are means over polarisations. The film is free-standing and has that mean ε, and the sunlight is AM1.5G. The sphere is far smaller than the wavelength, and a value for a range is a mean over photon energy.", "r²SCAN puts the filled d bands of Cu too high, so any transitions from them begin too low, in a true metal by some tenths of an eV.", "The lowest plasmon is taken as the first energy at which ε₁ rises through zero with an ε₂ under 2, or under 5 if that zero is sharp. The strongest peak of energy loss can lie far higher. Over 8 eV ε₁ often grazes zero, so the plasmon can be many eV wide, and another zero could have counted. Its energy hasn't been tested against measurement."], "structure": {"cell": {"a": 6.353, "b": 3.717, "c": 7.402}, "sites": [["Ta", "4c", 0.0159, 0.25, 0.1632], ["Cu", "4c", 0.1598, 0.25, 0.5741], ["Ge", "4c", 0.2846, 0.25, 0.878]], "relaxed_in": "r²SCAN", "starting_structure": "a calculated one from the Alexandria database"}, "values": {"unscreened_plasma_energy_of_free_electrons_eV": 2.05, "least_unscreened_plasma_energy_over_polarisations_eV": 1.95, "polarisation_of_plasmon_and_onset": "along a", "lowest_plasmon_eV": 19.31, "interband_onset_eV": null, "reflectance_percent": {"450 nm": 47, "550 nm": 50, "633 nm": 49, "650 nm": 49}, "permittivity_at_633_nm": {"ε1": 6.0, "ε2": 19}, "interband_ε2": {"0.5 eV": 71, "0.75 eV": 52, "1 eV": 36, "1.25 eV": 29, "1.5 eV": 24, "2 eV": 19, "3 eV": 15, "5 eV": 11}, "colour_CIELAB": {"L*": 76, "a*": -1, "b*": 2, "C*": 3}, "sunlight_absorbed_by_an_opaque_piece_percent": 46, "daylight_through_a_10_nm_film_percent": 23, "width_of_hyperbolic_range_eV": 0.0, "absorption_of_a_small_sphere_in_water_um2_per_um3": {"400 to 700 nm": 13, "700 to 1350 nm": 5.1}, "mean_interband_ε2_from_800_to_2500_nm": 40}, "ground_state": {"method": "r²SCAN", "program": "dft", "energy_above_hull_meV_per_atom": 35, "magnetic_order": "none"}, "notes_on_the_results": {"notes": ["The free electrons' plasma energy is 2.05 eV (2.2 along a, 2.0 along b and 2.0 along c). The plasmon is given for light polarised along a, where the crystal conducts best. That polarisation's ε₁ first rises through zero at 0.20 eV, but with an ε₂ of 168 that is too damped to count as a plasmon. The lowest zero that is sharp, or has little loss, is the plasmon at 19.31 eV.", "For light polarised along a, the ε₂ of the transitions between bands is already over 1 at 0.3 eV, the lowest energy that is looked at, so no onset is given. A clear window, in which it stays under 1 just above the plasmon, is looked for only where the plasmon lies under 5 eV.", "At 633 nm, depending on the polarisation, it reflects 52% along a, 46% along b and 50% along c, a contrast of 6 points.", "The absorption of a small sphere of it in water has no strong, clear peak between 0.5 and 5 eV, but rises to 40 μm² per μm³ by 5 eV. The sphere's plasmon needs ε₁ near −3.5 and a small ε₂.", "From 0.86 eV to 1.46 eV, ε₁ is negative for one polarisation and positive for another, and that is the widest of several such stretches. But to count as hyperbolic it has to be larger in size than ε₂ in both, and no such range is 0.05 eV wide. Within that stretch it comes nearest at 0.96 eV, where ε is 2.2 + 38i along a, 3.5 + 30i along b and −4.1 + 47i along c."]}, "run_times": {"this_property": ["r²SCAN single point with independent-particle optics (12 atoms, 360 k-points, 180-point k-mesh for the optics, 166 bands, k·p interpolation between the k-points): 2.6 min on 4 vCPUs (Intel Xeon)."]}}